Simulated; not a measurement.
{"formula": "Sr3CrTi2O9", "space_group": "C2/m", "property": "electric field gradients and quadrupole couplings", "method": {"name": "r²SCAN+U (U = 1 eV on Cr and 1.4 eV on Ti)", "program": "dft", "known_error": "In our tests on 74 crystals, none a known magnet or with a U, 83 quadrupole couplings lay typically 10% from the measured ones, but small ones can be far off, and in four salts with nearly degenerate d orbitals Fe's Mössbauer splittings were mostly 1.6 to 3 times too large."}, "notes": ["The gradients are for atoms at rest. Vzz is the tensor's principal value of largest size. A coupling is the size of eQVzz/h, for the isotope's tabulated quadrupole moment Q (Stone, IAEA, INDC(NDS)-0833, 2021). A site's number counts its element's sites in the structure's order.", "The gradients are those of the magnetic state, whose order, uneven filling of the orbitals or slight distortion can give a site a gradient or an asymmetry that the structure's symmetry forbids. Where it makes a site's atoms differ, the largest is given. An NQR line leaves out the hyperfine field of that order, which would split it.", "The remaining notes are on the crystal's structure and ground state.", "r²SCAN+U can choose the wrong magnetic order, or give one to a crystal that really has none.", "With a U, an order of the d orbitals can distort a crystal far more than it really does."], "caution": "Some of these results are doubtful; see the notes after them.", "values": {"sites": {"Sr1": {"Vzz_1e21_V_per_m2": 0.67, "asymmetry": 0.84, "isotope": "87Sr", "quadrupole_coupling_size_MHz": 4.96, "highest_NQR_line_MHz": 0.777}, "Sr2": {"Vzz_1e21_V_per_m2": 1.15, "asymmetry": 0.29, "isotope": "87Sr", "quadrupole_coupling_size_MHz": 8.51, "highest_NQR_line_MHz": 1.41}, "Cr": {"Vzz_1e21_V_per_m2": -8.04, "asymmetry": 0.03, "isotope": "53Cr", "quadrupole_coupling_size_MHz": 29.2, "highest_NQR_line_MHz": 14.6}, "Ti": {"Vzz_1e21_V_per_m2": -1.15, "asymmetry": 0.12, "Vzz_axis": "towards a neighbouring O", "isotope": "49Ti", "quadrupole_coupling_size_MHz": 6.85, "highest_NQR_line_MHz": 1.47}, "O1": {"Vzz_1e21_V_per_m2": 2.35, "asymmetry": 0.03, "isotope": "17O", "quadrupole_coupling_size_MHz": 1.46, "highest_NQR_line_MHz": 0.436}, "O2": {"Vzz_1e21_V_per_m2": 2.4, "asymmetry": 0.35, "isotope": "17O", "quadrupole_coupling_size_MHz": 1.49, "highest_NQR_line_MHz": 0.436}, "O3": {"Vzz_1e21_V_per_m2": 4.85, "asymmetry": 0.0, "isotope": "17O", "quadrupole_coupling_size_MHz": 3.0, "highest_NQR_line_MHz": 0.9}, "O4": {"Vzz_1e21_V_per_m2": 4.47, "asymmetry": 0.82, "isotope": "17O", "quadrupole_coupling_size_MHz": 2.77, "highest_NQR_line_MHz": 0.754}}}, "structure": {"cell": {"a": 9.539, "b": 5.468, "c": 6.722, "beta": 90.55}, "sites": [["Sr", "2a", 0, 0, 0], ["Sr", "4i", 0.3333, 0, 0.665], ["Cr", "2c", 0, 0, 0.5], ["Ti", "4i", 0.3323, 0, 0.1692], ["O", "2b", 0, 0.5, 0], ["O", "4e", 0.25, 0.25, 0], ["O", "4i", 0.1693, 0, 0.3355], ["O", "8j", 0.0796, 0.2449, 0.6638]], "relaxed_in": "r²SCAN+U (U = 1 eV on Cr and 1.4 eV on Ti)", "starting_structure": "a calculated one from the Alexandria database"}, "ground_state": {"method": "r²SCAN+U", "program": "dft", "energy_above_hull_meV_per_atom": 10, "magnetic_order": "antiferromagnetic"}, "notes_on_the_results": {"notes": ["Where the asymmetry is near 1, Vzz's sign and axis say little.", "The remaining notes are on the crystal's structure and ground state.", "The crystal's relaxation began in space group P-3m1 with 15 atoms in the primitive cell, and didn't keep that symmetry.", "The electrons with a U may settle in several states, and this is the lowest that a search found in this cell.", "In our tests on oxides of tetravalent or pentavalent Cr, so narrow a gap in r²SCAN with a U was typically a quarter of HSE06's. So it may be several times too narrow, though the only one that we could set against measurement was too wide."]}, "run_times": {"this_property": ["r²SCAN+U single point with electric field gradients (30 atoms, 128 k-points, spin-polarised): 75 s on 16 vCPUs (AMD EPYC)."]}}